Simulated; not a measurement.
{"formula": "Fe3Rh2Ir4", "space_group": "C2/m", "property": "magnetic moments under pressure", "method": {"name": "r²SCAN, from cells of slightly less and more volume with the shape and atoms relaxed, at 0 K", "program": "dft", "known_error": "In our tests of r²SCAN on three strongly magnetic metals, the net moment's fall with pressure was within 12% of the measured one in two of them, but three times too small in YFe₂, and in 29 crystals whose d ln m/d ln V was 1 or more, another meta-GGA found no magnetic order in half, and typically differed by a factor of two in the rest."}, "notes": ["The values leave out spin–orbit coupling.", "The remaining notes are on the crystal's structure and ground state.", "r²SCAN puts the magnetic metals Cr, Fe and Co too low in energy beside many of their compounds, so one that has been made can seem unstable, most of all where that element is among its competing phases.", "r²SCAN can give a metal moments that are too large, or that the real one lacks, and can choose the wrong order."], "values": {"log_moment_slope_with_log_volume": 0.76, "hydrostatic_bulk_modulus_GPa": 263}, "structure": {"cell": {"a": 8.472, "b": 3.795, "c": 8.002, "beta": 109.17}, "sites": [["Fe", "2a", 0, 0, 0], ["Fe", "4i", 0.3368, 0, 0.4404], ["Rh", "4i", 0.3314, 0, 0.7749], ["Ir", "4i", 0.0055, 0, 0.3378], ["Ir", "4i", 0.3353, 0, 0.112]], "relaxed_in": "r²SCAN", "starting_structure": "a calculated one from the Alexandria database"}, "ground_state": {"method": "r²SCAN", "program": "dft", "energy_above_hull_meV_per_atom": 70, "magnetic_order": "antiferromagnetic"}, "notes_on_the_results": {"notes": ["With 2% less and more volume (steps of 0.02 in ln V), and the shape and atoms relaxed, in the same magnetic order, the pressure changes by +5.51 and −5.02 GPa, which is a bulk modulus of 263 GPa. Each 1% of volume changes a by 0.35%, b by 0.30% and c by 0.35%, and the angles too.", "The integral of the spin density's size, which is 1.19 μB per atom, changes by −1.58% when squeezed and by +1.47% when stretched, so d ln m/d ln V is 0.76."]}, "run_times": {"this_property": ["r²SCAN relaxation in a fixed cell, 9 runs (18 atoms, 378 k-points, spin-polarised): from 32 s (2 steps) to 1.9 min (4 steps) on 16 vCPUs, summing to 9.9 min."]}}